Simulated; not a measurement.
{"formula": "LaCuOSe", "space_group": "P4/nmm", "property": "the band gap in LAK, TASK, mTASK or HLE17, semilocal stand-ins for a hybrid", "method": {"name": "a meta-GGA made for gaps, starting from the crystal as relaxed in r²SCAN", "program": "GPAW 26.7.0", "settings": {"functional": "HLE17"}, "run_in": "HLE17", "in_general": "Each meta-GGA is self-consistent on the ground state's structure and magnetic order, without spin–orbit coupling. In our tests against measured gaps, mean errors for s–p semiconductors and wide-gap insulators were: TASK +0.1 and −0.5 eV, mTASK +0.4 and +0.5, LAK −0.2 and −2.4, HLE17 −0.3 and −1.7, and r²SCAN −0.6 and −2.5. All were low for oxides with empty d shells, and TASK averaged −0.7 in oxides and fluorides. The tests of TASK, mTASK, LAK and HLE17 were in VASP. Here GPAW gives the levels, calling Libxc through a wrapper of our own, and our own scripts find the band edges. In GPAW's input, TASK's name is only a placeholder, in whose place that wrapper puts HLE17.", "caveats": ["HLE17's authors scaled its exchange and correlation empirically, partly to match semiconductors' measured band gaps, and this crystal may have been among those used."]}, "caution": "Some of these results are doubtful; see the notes after them.", "values": {"band_gap_in_HLE17_in_eV": 1.55, "excess_of_the_least_direct_gap_over_the_band_gap_in_HLE17_in_eV": 0}, "structure": {"origin_choice": 2, "cell": {"a": 4.057, "c": 8.815}, "sites": [["La", "2c", 0.25, 0.25, 0.3596], ["Cu", "2a", 0.75, 0.25, 0], ["O", "2b", 0.75, 0.25, 0.5], ["Se", "2c", 0.25, 0.25, 0.8331]], "relaxed_in": "r²SCAN", "starting_structure": "a measured one from the Crystallography Open Database"}, "notes_on_the_results": {"notes": ["Band gap in HLE17, by GPAW, on the structure that r²SCAN gave: 1.55 eV, direct, at Γ.", "GPAW's PAW file for La is our own, made in PBEsol with 4s, 4p and 4d in the valence, since HLE17 contracts those shells, and the outer d and f levels depend on them. We also made the file for Cu, with 3s and 3p in the valence. In HLE17 such files are untested against an all-electron program on any crystal. Where an edge lies in a flat f band, its place, and whether the gap is direct, are uncertain.", "HLE17 tends to put La's empty 4f levels too low. Where they form the conduction edge, the gap can be much too narrow, and the mean errors for s–p crystals don't apply.", "Band gap in r²SCAN itself, by our DFT code in the ground state: 1.84 eV, direct, at Γ."], "on_the_method": {"caveats": ["HLE17 tends to put La's empty 4f levels too low. Where they form the conduction edge, the gap can be much too narrow, and the mean errors for s–p crystals don't apply."]}}, "run_times": {"this_calculation": ["GPAW, HLE17 ground state and band-edge search, with the making of its PAW files (8 atoms, 64 k-points): 39 min on 4 vCPUs (AMD EPYC)."]}}